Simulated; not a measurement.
{"formula": "CoBr2", "space_group": "P-3m1", "property": "the electronic and static permittivities, Born charges and optical vibrations at Γ", "method": {"name": "the dielectric response, starting from the crystal as relaxed in r²SCAN", "program": "our DFT code", "run_in": "r²SCAN, with HSE06's ε∞", "by_quantity": ["birefringence: HSE06, on the structure from r²SCAN, of the electrons alone, at long wavelengths; in size", "electronic permittivity: HSE06, on the structure from r²SCAN", "refractive index: HSE06, on the structure from r²SCAN, of the electrons alone, at long wavelengths"], "in_general": "Perturbation theory gives the electronic permittivity and, except in most magnets, the Born charges. Where it can't take the ground state's functional, another stands in. Harmonic vibrations give the ions' part. Against measurements, r²SCAN's electronic permittivity was typically 5% off (HSE06's 2%), at worst 31% high or 66% low, and the top frequency 3%. Across 120 crystals, r²SCAN's static permittivity was typically 4% off below 20, and 21% above. Our DFT code gives the electrons' response and force constants. A repeat uses VASP. Our own scripts take slopes where runs give only forces or Berry phases, impose symmetry and sum rules, find the modes, and apply Gonze and Lee's formulas."}, "caution": "Some of these results are doubtful; see the notes after them.", "values": {"electronic_permittivity": "3.84 (in HSE06, on the structure from r²SCAN)", "static_permittivity": 5.9, "refractive_index": "1.96 (in HSE06, on the structure from r²SCAN)", "birefringence": "0.255 (in HSE06, on the structure from r²SCAN)", "lowest_optical_vibration_at_Γ_in_cm⁻¹": "98 (in r²SCAN)", "highest_vibration_at_Γ_without_the_longitudinal_shift_in_cm⁻¹": "194 (in r²SCAN)", "highest_vibration_at_Γ_with_the_longitudinal_shift_in_cm⁻¹": 221}, "structure": {"cell": {"a": 3.746, "c": 6.346}, "sites": [["Co", "1a", 0, 0, 0], ["Br", "2d", "1/3", "2/3", 0.2244]], "relaxed_in": "r²SCAN", "starting_structure": "a calculated one from the Materials Project"}, "notes_on_the_results": {"notes": ["Our DFT code calculated the vibrations at Γ and the Born charges in r²SCAN, from the forces and the Berry phases with atoms moved, for the relaxed crystal, in its magnetic order. Perturbation theory here doesn't take that functional with spin, so the electronic permittivity is HSE06's, on the same structure. The field's k-mesh was a little too coarse. So the response is corrected by half of the change that PBEsol+U shows from that mesh to a converged one, since HSE06's electronic permittivity changed by about that share in our tests. Uncorrected, its mean is 3.82. In our tests HSE06's electronic permittivity was 5% below the measured one in MnO, and 7 to 25% below PBEsol+U's in four oxides.", "Electronic permittivity ε∞, with the ions held: 4.17 in the plane of a and b and 3.19 along c, with a mean of 3.84. Well below the gap and above the vibrations, the mean gives a refractive index of 1.960, and the birefringence is 0.255, with the lower index for a field along c.", "Born charges in e, as means over directions: Co +1.96 (principal values +1.15, +2.37 and +2.37), Br −0.98 (principal values −1.19, −1.19 and −0.57).", "Static permittivity, with the ions free and the cell held: 7.04 in the plane of a and b and 3.70 along c, with a mean of 5.93. Of the 2.09 that the ions add to the mean, 1.92 comes from the vibration at 170 cm⁻¹ (kinetic energy 73% Co and 27% Br) and 0.17 from that at 194 cm⁻¹ (73% Co and 27% Br). The polar vibrations' mean frequency, weighted by what each adds and taken over inverse squares, is 172 cm⁻¹.", "Optical vibrations at Γ, without the longitudinal shift, in cm⁻¹: 98 (×2), 157, 170* (×2), 194*. Those marked * are infrared-active. The lowest one's kinetic energy is 100% Br, and the highest one's 73% Co and 27% Br. With the field that a long polar wave brings, the highest frequency in any direction is 221 cm⁻¹.", "For comparison, the crystal was relaxed again and calculated wholly in PBEsol, with a U of 3.32 eV on Co. Its volume there is 1.8% smaller. That gives a mean electronic permittivity of 4.50 and a static one of 6.35, with the lowest vibration at 100 cm⁻¹."], "on_the_method": {"caveats": ["Our DFT code calculated the vibrations at Γ and the Born charges in r²SCAN, from the forces and the Berry phases with atoms moved, for the relaxed crystal, in its magnetic order. Perturbation theory here doesn't take that functional with spin, so the electronic permittivity is HSE06's, on the same structure. The field's k-mesh was a little too coarse. So the response is corrected by half of the change that PBEsol+U shows from that mesh to a converged one, since HSE06's electronic permittivity changed by about that share in our tests. Uncorrected, its mean is 3.82. In our tests HSE06's electronic permittivity was 5% below the measured one in MnO, and 7 to 25% below PBEsol+U's in four oxides."]}}, "run_times": {"this_calculation": ["Our DFT code, r²SCAN finite-difference Γ-point phonons with their ground state (6 atoms, 144 k-points, spin-polarised): 59 s on 16 vCPUs (Intel Xeon).", "Our DFT code, r²SCAN single point with Berry-phase polarisation, 4 runs (6 atoms, 192 k-points, spin-polarised): 17 to 57 s each on 4 vCPUs (AMD EPYC), summing to 3.0 min.", "Our DFT code, HSE06 single point (6 atoms, 36 k-points, spin-polarised): 35 s on 16 vCPUs (AMD EPYC).", "Our DFT code, HSE06 DFPT permittivity and Born charges with their ground state (6 atoms, 36 k-points, spin-polarised): 3.9 min on 16 vCPUs (AMD EPYC).", "Our DFT code, PBEsol+U single point, 7 runs (6 atoms, spin-polarised): from 1 s (36 k-points, light settings) to 11 s (72 k-points) on 4 vCPUs, summing to 30 s.", "Our DFT code, PBEsol+U search for the lowest filling of the orbitals, 3 runs (6 atoms, 36 k-points, spin-polarised, light settings): 1 to 9 s each on 4 vCPUs, summing to 13 s.", "Our DFT code, PBEsol+U single point with band energies, 4 runs (6 atoms, 300 k-points, spin-polarised): from 4 s to 24 s (both of those: bands at 17 k-points) on 4 vCPUs, summing to 49 s.", "Our DFT code, PBEsol+U DFPT permittivity and Born charges with their ground state (6 atoms, 36 k-points, spin-polarised): 13 s on 4 vCPUs (AMD EPYC).", "Our DFT code, PBEsol+U DFPT permittivity and Born charges with their ground state (6 atoms, 144 k-points, 192-point k-mesh for the field's response in a reduced basis, 1,600-point k-mesh for the sum of the electric susceptibility, spin-polarised): 2.6 min on 16 vCPUs (Intel Xeon).", "Our DFT code, PBEsol+U relaxation, 2 runs (6 atoms, spin-polarised): 20 s (72 k-points, 7 steps) and 59 s (300 k-points, 4 steps) on 4 vCPUs (Intel Xeon).", "Our DFT code, PBEsol+U DFPT Γ-point phonons, permittivity and Born charges with their ground state (6 atoms, 144 k-points, 192-point k-mesh for the field's response in a reduced basis, 1,600-point k-mesh for the sum of the electric susceptibility, spin-polarised): 5.2 min on 16 vCPUs (Intel Xeon).", "Together these used 3.9 vCPU-hours."]}}